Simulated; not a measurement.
{"formula": "Mg2HgCdS4", "space_group": "I-42m", "property": "point defect", "of": {"defect": "Li on Cd's site"}, "method": {"name": "HSE06 supercell at one k-point, with the atoms held where r²SCAN left them after a search in PBEsol, and corrected for its size", "program": "VASP 6.6.1, with our DFT code for the band gap and the permittivities, and pydefect 0.10.1 for the correction"}, "notes": ["Charges from +1 to −1 were calculated, in a supercell of 48 atoms whose images lie 10.8 Å apart. There, at one mean-value k-point, away from Γ, VASP relaxed ten defect structures with PBEsol, and then, with r²SCAN, the best at each charge that the defect held. A relaxation stops, often at its first step in the second functional, once it is predicted to gain under 4 meV more in the first or 8 meV in the second, and that gain is counted. One that runs out of steps may have up to 50 meV left. The size correction (after Kumagai and Oba) uses a static permittivity of 8.8 to 9.6 by axis.", "VASP then ran HSE06 on three of the defect's structures and on the perfect cell, with the atoms held. Those are the states that were stable in r²SCAN or might become so, and the hybrid hasn't tested any other charge. The valence-band top is the perfect cell's highest level, moved by r²SCAN's step from its k-point to the true top, and the gap of 2.6 eV is HSE06's by our DFT code. These values leave out spin–orbit coupling, which hardly changes the ground state's gap.", "This Li has no valence electron left to give once the defect's charge is −1, so at +1 the further holes are on the host's atoms. Only the nearest neighbours are listed, so longer bonds may be left out.", "The remaining notes are on the crystal's structure and ground state.", "The gap in r²SCAN is typically 20 to 30% too narrow, by our tests."], "caution": "Some of these results are doubtful; see the notes after them.", "values": {"host_band_gap_eV": 2.58, "stable_charges": [1, -1], "transition_levels": [{"charges": "+1/-1", "above_valence_band_eV": 0.82, "below_conduction_band_eV": 1.76}]}, "structure": {"cell": {"a": 5.799, "c": 11.475}, "sites": [["Mg", "4d", 0, 0.5, 0.25], ["Hg", "2a", 0, 0, 0], ["Cd", "2b", 0, 0, 0.5], ["S", "8i", 0.2479, 0.2479, 0.3673]], "relaxed_in": "r²SCAN", "starting_structure": "a calculated one from the Alexandria database"}, "ground_state": {"method": "r²SCAN", "program": "our DFT code", "energy_above_hull_meV_per_atom": 27, "magnetic_order": "none"}, "notes_on_the_results": {"notes": ["As the Fermi level rises through the gap, the defect's charge goes from +1 to −1. (+1/−1) lies 0.82 eV above the valence-band top and 1.76 eV below the conduction-band bottom. It takes more than one electron at once (negative U), and there the charge 0 lies 0.58 eV higher.", "Counting from the valence-band top, the study from r²SCAN's energies, in the same gap, has (+1/−1) at 0.69 eV.", "At a charge of −1, it has 4 S at 2.47 Å, where Cd had 4 S at 2.54 Å. At a charge of +1, it has 4 S at 2.34 to 2.45 Å, where Cd had 4 S at 2.54 Å, and lies 0.4 Å off the site, and 2 S atoms have moved 1.0 Å off their sites, and two S have formed a bond of 2.12 Å.", "HSE06 often makes so wide a gap too narrow, by a few tenths of an eV or, in the widest, by over 2 eV, so levels may lie further from one edge or both than is given, and one just inside the true gap may be missed."], "on_the_method": {"known_error": "Only two deep acceptors' levels were checked, which were 0.06 and 0.13 eV deeper than measured."}}, "run_times": {"this_property": ["Our DFT code, r²SCAN single point (8 atoms, 75 k-points): 7 s on 4 vCPUs (AMD EPYC).", "Our DFT code, HSE06 single point with band energies (8 atoms, 75 k-points, bands at 1 k-point): 42 s on 16 vCPUs (AMD EPYC).", "Our DFT code, r²SCAN single point with band energies (8 atoms, 5×5×5 k-mesh, bands at 4 k-points): 7 s on 4 vCPUs (AMD EPYC).", "Our DFT code, r²SCAN DFPT Γ-point phonons, permittivity and Born charges with their ground state (8 atoms, 75 k-points, further k-points of its own for the field's response): 22 s on 16 vCPUs (AMD EPYC).", "pydefect, finite-size charge corrections, 18 runs: 2 to 5 s each on 4 vCPUs (AMD EPYC), summing to 64 s.", "Its runs, timed or not, include those on the perfect crystal, and the semilocal search for the defect's structures."]}}